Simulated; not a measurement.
{"formula": "MgAu2F8", "space_group": "I-4", "property": "Mössbauer parameters", "of": {"nucleus": "197Au"}, "method": {"name": "r²SCAN", "program": "dft", "known_error": "Those of linear gold(I) were 11 to 38% too small, and those of square-planar gold(III) up to 1.9 mm/s off, most of all where the measured one is near zero."}, "notes": ["Spin–orbit coupling is left out, which can move the gradients at and beside Au. In our tests it moved some heavy elements' by next to nothing, and Bi's in Bi₂Se₃ by over half.", "The remaining notes are on the crystal's structure and ground state.", "In our tests on compounds of Rh, Ir, Pd, Pt or Au with oxygen or a halogen, the gap in r²SCAN was typically 30 to 50% narrower than HSE06's, which may itself be too wide.", "With spin–orbit coupling a gap in r²SCAN is usually too narrow, so it needn't be nearer the real one than the gap without."], "values": {"sites": {"Au": {"isomer_shift_mm_per_s": null, "quadrupole_splitting_mm_per_s": -1.77, "Vzz_1e21_V_per_m2": -16.6, "asymmetry": 0.11, "Vzz_axis": "at 85° to its shortest bond (to F)"}}}, "structure": {"cell": {"a": 9.199, "c": 7.117}, "sites": [["Mg", "2a", 0, 0, 0], ["Mg", "2c", 0, 0.5, 0.25], ["Au", "8g", 0.1965, 0.2449, 0.6147], ["F", "8g", 0.0169, 0.1551, 0.6851], ["F", "8g", 0.0697, 0.7017, 0.3048], ["F", "8g", 0.08, 0.6009, 0.9567], ["F", "8g", 0.1177, 0.1728, 0.0367]], "relaxed_in": "r²SCAN", "starting_structure": "a guess, made by putting other elements into another crystal's structure, and relaxing or resizing it with learned potentials"}, "ground_state": {"method": "r²SCAN", "program": "dft", "energy_above_hull_meV_per_atom": 66, "magnetic_order": "none"}, "notes_on_the_results": {"notes": ["The parameters are for atoms at rest. Velocities are for the γ ray of 77.3 keV. The splitting has the sign of eQVzz, for the ground level's tabulated quadrupole moment Q of +547 mb (Stone, IAEA, INDC(NDS)-0833, 2021).", "At Au the isomer shift comes out as −0.46 mm/s.", "By Löwdin's projections in the DFT code, Au's d orbitals hold 8.81 electrons, and dxy + dx²−y² − (dxz + dyz)/2 − dz² is −0.89, with z along the axis of Vzz. These counts move charge from anions to cations, so they compare only between sites with like neighbours, and to about 0.03 electron. A positive imbalance makes Vzz more positive, but uneven p orbitals, which aren't counted, often outweigh it.", "The isomer shift is against a source in Pt, from the density at the nucleus by a straight line that is fitted to the measured shifts of 12 sites. It misses those by nearly a fifth of their range, so the shift isn't given as a value.", "The remaining notes are on the crystal's structure and ground state.", "The crystal lies 66 meV per atom above another structure of this formula, a measured one (COD 1510402) in space group P2_1/c."]}, "run_times": {"this_property": ["r²SCAN single point with electric field gradients (22 atoms, 160 k-points): 28 s on 4 vCPUs (Intel Xeon).", "r²SCAN single point (22 atoms, 160 k-points): 19 s on 16 vCPUs (Intel Xeon).", "Together these used 6.9 vCPU-minutes."]}}